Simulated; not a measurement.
{"formula": "Mg3ZnGa2", "space_group": "Ibam", "property": "electric field gradients and quadrupole couplings", "method": {"name": "r²SCAN", "program": "dft", "known_error": "In our tests on 74 crystals, 83 quadrupole couplings of various elements lay typically 10% from the measured ones, and within 25% four times in five, though small ones can be far off."}, "notes": ["The gradients are for atoms at rest. Vzz is the tensor's principal value of largest size. A coupling is the size of eQVzz/h, for the isotope's tabulated quadrupole moment Q (Stone, IAEA, INDC(NDS)-0833, 2021). A site's number counts its element's sites in the structure's order."], "caution": "Some of these results are doubtful; see the notes after them.", "structure": {"cell": {"a": 5.66, "b": 14.115, "c": 5.743}, "sites": [["Mg", "4a", 0, 0, 0.25], ["Mg", "8j", 0.2455, 0.1771, 0], ["Zn", "4b", 0.5, 0, 0.25], ["Ga", "8j", 0.2366, 0.3716, 0]], "relaxed_in": "r²SCAN", "starting_structure": "a calculated one from the Alexandria database"}, "values": {"sites": {"Mg1": {"Vzz_1e21_V_per_m2": -0.18, "asymmetry": 0.34, "isotope": "25Mg", "quadrupole_coupling_size_MHz": 0.889, "highest_NQR_line_MHz": 0.261}, "Mg2": {"Vzz_1e21_V_per_m2": -0.65, "asymmetry": 0.5, "isotope": "25Mg", "quadrupole_coupling_size_MHz": 3.13, "highest_NQR_line_MHz": 0.9}, "Zn": {"Vzz_1e21_V_per_m2": 1.46, "asymmetry": 0.43, "isotope": "67Zn", "quadrupole_coupling_size_MHz": 4.32, "highest_NQR_line_MHz": 1.25}, "Ga": {"Vzz_1e21_V_per_m2": -4.72, "asymmetry": 0.15, "Vzz_axis": "at 58° to its shortest bond (to Zn)", "isotope": "69Ga", "quadrupole_coupling_size_MHz": 19.5, "highest_NQR_line_MHz": 9.79}}}, "ground_state": {"method": "r²SCAN", "program": "dft", "energy_above_hull_meV_per_atom": 65, "magnetic_order": "none"}, "notes_on_the_results": {"notes": ["At Ga, a coarser mesh of k-points changes the gradient by 7%.", "Among the atoms of Ga, Vzz lies along 2 different directions.", "By Löwdin's projections, Ga's p orbital along the axis of Vzz holds 1.31 electrons, and the two across it 1.12 each on average. These counts move charge from anions to cations, so they compare only between sites with like neighbours, and to about 0.03 electron. In our tests an imbalance of under 0.2 electron followed the gradient poorly.", "At Mg1, Mg2 and Zn, a coarser mesh of k-points may change the gradient by up to a quarter, or by 0.04 × 10²¹ V/m² where it is small."]}, "run_times": {"this_property": ["r²SCAN single point with electric field gradients, 2 runs (12 atoms): 19 s (432 k-points) and 23 s (864 k-points) on 16 vCPUs (Intel Xeon).", "r²SCAN single point (12 atoms, 432 k-points): 11 s on 16 vCPUs (AMD EPYC).", "Together these used 14 vCPU-minutes."]}}